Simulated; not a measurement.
{"formula": "Na2Ce2Cl7", "space_group": "Imm2", "property": "relaxed structure and formation energy", "method": {"name": "r²SCAN+U (U = 1 eV on Ce)", "program": "dft", "known_error": "On oxides and halides of Ce and uranium in our tests, it missed measured formation enthalpies by 0.04 eV per atom on average."}, "notes": ["A learned potential took the relaxation's first steps, and DFT finished it. No distortion of lower symmetry was looked for, except any that an order of spins or orbitals brings, so the crystal may be unstable against one.", "The hull is built from a list of measured and predicted phases of these elements, in the same method. Most of those were relaxed by a learned potential and then loosely by DFT, which in a few left the potential's cell as it was.", "The energies of the metals with a U, and of O₂, F₂ and Cl₂, each have a shift that is fitted to measured formation enthalpies.", "A label such as Ce1 counts that element's sites, in the structure's order.", "The formation energy is relative to bcc Na, Ce's fitted energy and Cl₂'s fitted energy.", "Our list of phases has no other structure of this formula, so none was compared.", "In our tests on UO₂, CeO₂ and CeF₃, the gap in r²SCAN+U was about 1 to 3 eV too narrow (against the measured gaps in Chen and Kaltsoyannis, J. Phys. Chem. C 126, 11426, 2022; Lukens et al., Chemical Science, 2023; and Itoh et al., Journal of Luminescence, 2009).", "r²SCAN+U can choose the wrong magnetic order, or give one to a crystal that really has none."], "caution": "Some of these results are doubtful; see the notes after them.", "structure": {"cell": {"a": 4.15, "b": 14.96, "c": 8.819}, "sites": [["Na", "4d", 0, 0.2386, 0], ["Ce", "2a", 0, 0, 0.2728], ["Ce", "2b", 0, 0.5, 0.2045], ["Cl", "2a", 0, 0, 0.9344], ["Cl", "4d", 0, 0.1085, 0.5387], ["Cl", "4d", 0, 0.3175, 0.312], ["Cl", "4d", 0, 0.3746, 0.7059]], "relaxed_in": "r²SCAN+U (U = 1 eV on Ce)", "before_relaxation": {"source": "a calculated one from the Alexandria database", "space_group": "Imm2", "cell": {"a": 4.098, "b": 15.155, "c": 8.97}, "sites": [["Na", "4d", 0, 0.2388, 0], ["Ce", "2a", 0, 0, 0.2729], ["Ce", "2b", 0, 0.5, 0.2119], ["Cl", "2a", 0, 0, 0.9369], ["Cl", "4d", 0, 0.1052, 0.5358], ["Cl", "4d", 0, 0.3186, 0.3104], ["Cl", "4d", 0, 0.3762, 0.7055]]}}, "values": {"formation_energy_eV_per_atom": -2.392, "energy_above_hull_meV_per_atom": 66, "band_gap_eV": 0.41, "gap_is_direct": false, "least_direct_gap_eV": 0.44, "density_g_per_cm3": 3.48, "volume_Å3_per_atom": 24.89, "magnetic_order": "ferromagnetic", "kind_of_order_is_decided_in_this_method": false, "net_moment_μB_per_formula_unit": 3.0, "dimensions_of_bonding": 3, "is_polar": true, "nearest_neighbours_Å": {"Na–Cl": 2.79, "Ce–Cl": 2.85}, "neighbours": {"Na": "8 Cl at 2.79 to 3.30 Å [1 more Cl at 3.62 Å]", "Ce1": "7 Cl (2 at 2.85, 4 at 2.86 and 1 at 2.98 Å)", "Ce2": "8 Cl (2 at 2.89, 2 at 2.90 and 4 at 3.01 Å)", "Cl1": "3 Ce (2 at 2.90 and 1 at 2.98 Å)", "Cl2": "3 Ce (1 at 2.85 and 2 at 3.01 Å) and 2 Na at 3.11 Å", "Cl3": "3 Na (2 at 2.79 and 1 at 2.99 Å) and 1 Ce at 2.89 Å", "Cl4": "2 Ce at 2.86 Å (93° apart) and 3 Na (2 at 3.24 and 1 at 3.30 Å)"}, "lowest_mixture_of_other_formulas": [{"formula": "NaCe2Cl6", "space_group": "P-3", "share_of_atoms": 0.818, "formation_energy_eV_per_atom": -2.54, "structure_is_by_analogy": true}, {"formula": "NaCl", "space_group": "Fm-3m", "share_of_atoms": 0.182, "formation_energy_eV_per_atom": -2.086, "structure_is_from": "the Materials Project"}], "energy_above_that_mixture_meV_per_atom": 66}, "notes_on_the_results": {"notes": ["Through its 8 Cl, Na shares faces with 2 Na and 1 Ce, edges with 4 Na and 3 Ce, and corners with 6 Ce. Through its 7 Cl, Ce1 shares edges with 6 Na and 4 Ce, and corners with 4 Na and 2 Ce. Through its 8 Cl, Ce2 shares faces with 2 Na and 2 Ce, edges with 2 Ce, and corners with 8 Na and 2 Ce.", "The magnetic order is undecided, since the lowest states are too close to rank with confidence.", "An order of the f orbitals shifts atoms by up to 0.04 Å, which is averaged out in the structure that is given. Before that averaging, Ce2 has 8 Cl at 2.88 to 3.04 Å.", "Occupations of the f shells' natural orbitals, out of 1 for each spin, with U = 1 eV on Ce: Ce1, majority 0.99, 0.14, 0.03, 0.02, 0.01 × 3 and minority 0.02, 0.01 × 4, 0.00 × 2; Ce2, majority 0.99, 0.22, 0.01 × 4, 0.00 and minority 0.01 × 5, 0.00 × 2.", "The electrons with a U may settle in several states, and this is the lowest that a search found in this cell. The orbitals with a U have less symmetry than the starting structure, and the atoms were free to follow. The moment on Ce is the spin alone, without the orbital moment, which opposes the spin and is usually larger.", "The band gap is indirect, from the zone-boundary point k = (0.5, 0.5, 0) to a point near k = (0.15, 0.06, 0.43). Both edges of the gap belong to the majority spin. The least direct gap within one spin lies at a point near k = (0.37, 0.02, 0.53). Here k is in the reciprocal axes of the conventional cell."]}, "run_times": {"relaxation_and_ground_state": ["The learned potential PET-MAD, first guess at the structure, which DFT may not use (11 atoms): 10 s on 4 vCPUs (AMD EPYC).", "r²SCAN+U single point, 12 runs (11 atoms): from 39 s (24 k-points, spin-polarised, light settings) to 11 min (40 k-points, spin-polarised) on 4 vCPUs (Intel Xeon), summing to 43 min.", "r²SCAN+U single point, 16 runs (spin-polarised): from 57 s (11 atoms, 96 k-points, light settings) to 8.7 min (11 atoms, 192 k-points) on 16 vCPUs (Intel Xeon), summing to 47 min.", "r²SCAN+U search for the lowest filling of the orbitals, 3 runs (11 atoms, spin-polarised, light settings): from 3.0 min (12 k-points) to 13 min (16 k-points) on 4 vCPUs (Intel Xeon), summing to 22 min.", "r²SCAN+U relaxation, 5 runs (11 atoms, spin-polarised): from 5.9 min (72 k-points, 9 steps) to 26 min (72 k-points, 10 steps) on 16 vCPUs (Intel Xeon), summing to 75 min.", "r²SCAN+U relaxation (22 atoms, 72 k-points, spin-polarised, 6 steps): 27 min on 32 vCPUs (Intel Xeon).", "r²SCAN+U relaxation, with its SCF unconverged, 4 runs (spin-polarised): from 5.1 min (11 atoms, 135 k-points) to 5.4 min (11 atoms, 72 k-points) on 16 vCPUs (Intel Xeon), summing to 21 min.", "r²SCAN+U single point, with its SCF unconverged (11 atoms, 45 k-points, spin-polarised): 5.8 min on 4 vCPUs (Intel Xeon).", "r²SCAN+U single point with band energies, 2 runs (11 atoms, 144 k-points, spin-polarised): 1.7 min (bands at 58 k-points) and 2.7 min (bands at 163 k-points) on 16 vCPUs (Intel Xeon).", "Together these used 59 vCPU-hours."]}}